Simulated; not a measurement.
{"formula": "Cr5Ga", "space_group": "Cmmm", "property": "magnetic ground state among collinear orders", "method": {"name": "r²SCAN", "program": "dft", "known_error": "On metals of V to Ni other than oxides and halides in our tests, it told rightly whether a magnet has a net moment or is an antiferromagnet in 82 of 96, made strong magnets' net moments 14% too large on average, and gave moments to 13 of 22 that have no magnetic order. Its competing phases and elements may have used any of our builds. Put on one zero, their energies agreed within 0.13 meV per atom in nine of ten, but about one magnetic run in fifty ended in another state."}, "notes": ["The moments are spins alone, and a site's is that within a sphere whose radius is about 0.4 of its atom's shortest bond.", "A label such as Cr1 counts that element's sites, in the structure's order.", "r²SCAN puts the magnetic metals Cr, Fe and Co too low in energy beside many of their compounds, so one that has been made can seem unstable, most of all where that element is among its competing phases.", "In our tests r²SCAN made most magnetic metals' net moments too large, a few by over half. A weak moment can be several times too large, and even a large one may not be real.", "r²SCAN's large moments on Cr made several metals' volumes over 5% too large in our tests."], "caution": "Some of these results are doubtful; see the notes after them.", "structure": {"cell": {"a": 4.219, "b": 12.648, "c": 2.997}, "sites": [["Cr", "2a", 0, 0, 0], ["Cr", "4i", 0, 0.3301, 0], ["Cr", "4j", 0, 0.1653, 0.5], ["Ga", "2c", 0.5, 0, 0.5]], "relaxed_in": "r²SCAN", "starting_structure": "a calculated one from the Alexandria database"}, "values": {"magnetic_order": "ferrimagnetic", "kind_of_order_is_decided_in_this_method": true, "net_moment_μB_per_formula_unit": 2.98, "magnetisation_T": 0.43, "site_moments_μB": {"Cr1": 2.63, "Cr2": 2.66, "Cr3": -2.56, "Ga": -0.06}, "spin_polarisation_at_fermi_level_percent": null, "list_of_orders": [{"order": "the ground state's order (spins opposed in all of the Cr2–Cr3 pairs at 2.57 Å, all of the Cr1–Cr3 pairs at 2.57 Å and all of the Cr2–Cr3 pairs at 2.59 Å)", "energy_meV_per_magnetic_atom": 0}, {"order": "spins opposed in none of the Cr2–Cr3 pairs at 2.57 Å, all of the Cr1–Cr3 pairs at 2.57 Å and all of the Cr2–Cr3 pairs at 2.59 Å", "energy_meV_per_magnetic_atom": 275}, {"order": "spins opposed in all of the Cr2–Cr3 pairs at 2.57 Å, all of the Cr1–Cr3 pairs at 2.57 Å and half of the Cr2–Cr3 pairs at 2.59 Å", "energy_meV_per_magnetic_atom": 325}]}, "ground_state": {"method": "r²SCAN", "program": "dft", "energy_above_hull_meV_per_atom": 18}, "notes_on_the_results": {"notes": ["By their coarse meshes of k-points, the list's energies can be several meV off.", "Spins are opposed in all of the Cr2–Cr3 pairs at 2.57 Å and in all of the Cr1–Cr3 pairs at 2.57 Å.", "This is the lowest state found from 30 collinear starts. The list's distances and energies, per Cr, are from rougher runs with fewer k-points, on the structure relaxed from parallel spins. Some spins of a parallel start turned over by themselves, so there is no relaxed parallel state to compare with. One of the rougher runs did end with its spins parallel on Cr1 with Cr2 opposed (0.5 to 2.2 μB on only 3/5 of the Cr), at +494 on the list's scale. The list leaves out further states, from +417 up.", "The minority spin has a gap of 0.06 eV, with the Fermi level within 0.05 eV of its upper edge.", "No value is given for the spin polarisation at the Fermi level, since the states vary too steeply with energy there for an average to describe them."]}}